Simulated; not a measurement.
{"formula": "Tl3Sc2USe6", "space_group": "C2/m", "property": "refractive index and optical absorption", "method": {"name": "r²SCAN+rVV10 by independent particles, moved to HSE06's gap, without excitons, local fields, phonons or spin–orbit coupling", "program": "dft", "known_error": "We have no test on magnets, and in our tests on 54 other crystals with direct gaps over 1.2 eV, it missed the refractive index measured below the gap by 3% on average."}, "notes": ["Spin–orbit coupling, which is left out, splits a partly filled f shell, and may change the gap and this spectrum markedly.", "The onsets share the error of HSE06's gap. We have no test on such magnets, and in our tests on four magnetic dioxides of actinides HSE06 missed the measured gap by 0.3 eV on average.", "The remaining notes are on the crystal's structure and ground state.", "A partly filled 5f shell has several states in r²SCAN, and a calculation can end in one that is up to 0.1 eV per atom above the lowest, with another gap and another ranking of the magnetic orders.", "The ground state's moments on uranium are the spins alone, without the orbital moments that spin–orbit coupling brings. The real moments on uranium, and their order, may be quite different, or they may vanish.", "r²SCAN puts the filled 5f levels of uranium too high and the empty ones too low, so the real gap may be much wider than r²SCAN's.", "With spin–orbit coupling a gap in r²SCAN+rVV10 is usually too narrow, so it needn't be nearer the real one than the gap without.", "r²SCAN+rVV10 can choose the wrong magnetic order, or give one to a crystal that really has none."], "caution": "Some of these results are doubtful; see the notes after them.", "values": {"refractive_index_at_long_wavelengths": 3.01, "electronic_permittivity": 9.07, "refractive_index_at_589_nm": 2.5, "refractive_index_at_589_nm_by_polarisation": {"at 24° from a": 2.25, "at 24° from b": 2.35, "nearly perpendicular to the ab plane": 2.88}, "birefringence_at_long_wavelengths": 0.101, "birefringence_at_589_nm": 0.628, "abbe_number": null, "onset_of_direct_absorption_at_1_per_μm_eV": 1.36, "onset_above_band_gap_eV": 0.1, "onset_of_direct_absorption_at_10_per_μm_eV": 1.46, "direct_absorption_at_589_nm_per_μm": 8.3, "efficiency_of_an_ideal_solar_cell_0.5_μm_thick_by_direct_absorption_percent": 30.0}, "structure": {"cell": {"a": 6.99, "b": 12.079, "c": 8.049, "beta": 106.78}, "sites": [["Tl", "2a", 0, 0, 0], ["Tl", "4g", 0, 0.3385, 0], ["Sc", "4h", 0, 0.167, 0.5], ["U", "2d", 0, 0.5, 0.5], ["Se", "4i", 0.2138, 0, 0.6975], ["Se", "8j", 0.2432, 0.3241, 0.7022]], "relaxed_in": "r²SCAN+rVV10", "starting_structure": "a calculated one from the Alexandria database"}, "ground_state": {"method": "r²SCAN+rVV10", "program": "dft", "energy_above_hull_meV_per_atom": 15, "magnetic_order": "antiferromagnetic"}, "notes_on_the_results": {"notes": ["Every transition is moved up by 0.77 eV, which makes the least direct gap 1.34 eV, as in HSE06. The band gap in HSE06 is 1.25 eV, and without phonons nothing is absorbed between the two.", "The transition across r²SCAN+rVV10's least direct gap is weak: its Kane energy 2|p|²/m is 0.12 eV, as a mean over polarisations. The first transition at that point whose mean Kane energy is 1 eV or more lies 1.68 eV higher.", "Some polarisation reaches 1 per μm at 1.34 eV, and at 1.46 eV all of them do, a spread of 0.12 eV. The first polarisation lies at 25° from b and the last perpendicular to the ab plane, 83° apart.", "Up to 8 eV, the mean ε₂, smoothed by 0.1 eV, has peaks of 6.7 at 1.6 eV and 14 at 5.2 eV.", "Light of 589 nm lies above the direct gap, so the index there is the real part of a complex one, which we haven't tested and which can change fast with the wavelength. The mean index rises by 0.1527 from 656 to 486 nm, for an Abbe number of 9.9, which doesn't count, since the crystal absorbs at or near those wavelengths.", "Sunlight (AM1.5G) offers 37.4 mA/cm² above the band gap of 1.25 eV, of which a film 500 nm thick on a mirror, with no reflection at its front, absorbs 34.1 by direct transitions. With only the radiative loss of a perfect absorber with that gap, a film's efficiency would be 30.0%. That is as uncertain as the absorption near the edge.", "The shift exceeds the gap that it corrects, so the strength of the absorption near the edge is uncertain. Where that absorption is strong, the index is uncertain too, even at long wavelengths. In a magnet one shift for all transitions is crude, and those within an ion's own shell, which colour many such crystals, are missing. With Tl and uranium, spin–orbit coupling could lower the edge by anything from almost nothing to about 1.2 eV, and no value from this spectrum is corrected for that. If p, d or f levels of Tl and uranium form a band edge, spin–orbit coupling mixes them, which can brighten a weak or forbidden transition, though not one that parity forbids, and can shrink the spread between polarisations. r²SCAN+rVV10 misplaces the f levels of uranium, so the transitions from or to them are unreliable.", "The remaining notes are on the crystal's structure and ground state.", "The ground state's band edges weren't searched for again with spin–orbit coupling, so its gap with that may be too wide."]}, "run_times": {"this_property": ["HSE06 single point with band energies, 2 runs (24 atoms, 12 k-points, bands at 7 k-points, spin-polarised): 22 to 53 min each on 32 vCPUs (Intel Xeon).", "PBEsol+U single point, 2 runs (24 atoms, 6 k-points, spin-polarised): 44 s to 12 min each on 4 vCPUs (Intel Xeon).", "PBEsol+U search for the lowest filling of the orbitals (24 atoms, 6 k-points, spin-polarised, light settings): 7.9 min on 4 vCPUs (Intel Xeon).", "r²SCAN+rVV10 single point with independent-particle optics, 2 runs (24 atoms, 64 k-points, spin-polarised): 10 min (1 k-point for the optics, 81 empty bands) and 40 min (160 empty bands, k·p interpolation between the k-points) on 32 vCPUs (Intel Xeon).", "Together these used 68 vCPU-hours."]}}